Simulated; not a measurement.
{"formula": "CeAg8Se6", "space_group": "R-3", "property": "band gap", "method": {"name": "HSE06, without phonons or spin–orbit coupling, but for the values that name the coupling", "program": "dft", "known_error": "In our three tests on gaps that end in an empty f level, HSE06 without spin–orbit coupling lay 0 to 1.1 eV above the measured optical gap."}, "notes": ["HSE06's band edges were sought on its k-mesh, at points where the ground state's bands lie at or near their edges, and where its own levels pointed to a narrower gap. So a place that symmetry doesn't fix is usually taken from those bands, and is only rough.", "The change that spin–orbit coupling makes to the gap is from HSE06 made self-consistent with it.", "Coordinates of k are in the reciprocal axes of the conventional cell.", "The remaining notes are on the crystal's structure and ground state.", "r²SCAN leaves the 4f electron of trivalent Ce at the Fermi level, which can make an insulator a metal. A partly filled 4f shell has several states in r²SCAN, and a calculation can end in one that is up to 0.1 eV per atom above the lowest."], "caution": "The crystal's structure or ground state is in some doubt; see the notes after the results.", "values": {"band_gap_eV": 1.33, "gap_type": "indirect", "valence_top_at": "Γ", "conduction_bottom_at": "zone-boundary point k = (0, 0, 1.5)", "least_direct_gap_eV": 1.52, "least_direct_gap_at": "near k = (0, 0, 0.75)", "band_gap_with_spin_orbit_eV": 1.22, "least_direct_gap_with_spin_orbit_eV": 1.42}, "structure": {"cell": {"a": 7.529, "c": 21.398}, "sites": [["Ag", "6c", 0, 0, 0.4263], ["Ag", "18f", 0.033, 0.2559, 0.1418], ["Ce", "3a", 0, 0, 0], ["Se", "18f", 0.0075, 0.6523, 0.4038]], "relaxed_in": "r²SCAN", "starting_structure": "a calculated one from the Alexandria database"}, "ground_state": {"method": "r²SCAN", "program": "dft", "energy_above_hull_meV_per_atom": 12, "band_gap_eV": 0.73, "magnetic_order": "none"}, "notes_on_the_results": {"notes": ["The remaining notes are on the crystal's structure and ground state.", "Its Ce comes out tetravalent, with no moment, which is doubtful in a compound without N, O, F or Cl: in our tests Ce was trivalent in all 30 such compounds that had a gap and a measured structure, though most of their formulas ask for that. So the real crystal, if it exists, may have moments on Ce, and then a narrower gap or none, whatever the method's usual error."]}, "run_times": {"this_property": ["HSE06 single point with band energies, 2 runs (15 atoms): 3.6 min (3×3×3 k-mesh, bands at 4 k-points) and 4.3 min (4×4×4 k-mesh, bands at 1 k-point) on 16 vCPUs (Intel Xeon).", "r²SCAN+SOC single point with band energies (15 atoms, 50 k-points, with a search for the band edges over many further k-points): 44 s on 16 vCPUs (Intel Xeon).", "HSE06+SOC single point with band energies (15 atoms, 3×3×3 k-mesh, bands at 1 k-point): 12 min on 16 vCPUs (Intel Xeon).", "Together these used 5.6 vCPU-hours."]}}